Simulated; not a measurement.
{"formula": "TbPdGe2", "space_group": "Immm", "property": "orbital make-up of the electronic states", "method": {"name": "r²SCAN, with Löwdin's projections of the states", "program": "our DFT code", "known_error": "In our tests on 61 crystals, our DFT code and VASP agreed within 0.05 eV on a centre and 1 point on a share nine times in ten, but another choice of orbitals often changes a share by 10 to 60% of itself, and typically moves a centre by 0.1 eV, or by 0.3 for an early metal's d and 0.7 for a metal's p."}, "notes": ["Our DFT code projects the states on free atoms' orbitals, made orthogonal by Löwdin's method, and our own script averages over energy, so counts and shares are approximate.", "A shell's centre is the mean energy of the middle 80% of its filled states, over all its element's atoms, and its marks are the means around their 10% and 90% points. Its count includes its share of the bonds, so a formally empty shell has one too.", "Energies are from the Fermi level, and states are counted down to −12 eV, or −17 for Tb 5d, Ge 4s and Ge 4p. A shell may have gaps between its marks, so its centre is a mean and needn't be a level. Weight in a distant band can pull a mark far out, and the centre too.", "Densities of states are of both spins, and are converged to about 5%, except beside narrow peaks and in dips. Those at the Fermi level are averaged over about 0.1 eV, so beside a steep edge they take in its tail.", "The rest of the states lies in shells that aren't named, such as most elements' outer s, or in no orbital, as between the atoms. Most metals' empty p shells aren't projected on, so their neighbours' counts and shares take in part of that weight.", "The d shell of Tb is wide enough to take in part of the neighbours' states, so its weight in the filled states and at the Fermi level can be too high.", "The remaining notes are on the crystal's structure and ground state.", "Tb is calculated as trivalent, with its 4f electrons held in the core, so their moment and levels are left out. Its PAW file is pslibrary's, regenerated with an added f projector that was set by agreement with VASP."], "caution": "The crystal's structure or ground state is in some doubt; see the notes after the results.", "structure": {"cell": {"a": 4.31, "b": 8.721, "c": 16.424}, "sites": [["Tb", "4g", 0, 0.2422, 0], ["Tb", "4i", 0, 0, 0.2012], ["Pd", "8l", 0, 0.2488, 0.352], ["Ge", "4i", 0, 0, 0.4263], ["Ge", "4j", 0.5, 0, 0.0737], ["Ge", "8l", 0, 0.3501, 0.1985]], "relaxed_in": "r²SCAN", "starting_structure": "a calculated one from the Materials Project"}, "values": {"filled_shells": {"Tb 5d": {"electrons_per_atom": 2.1, "centre_eV": -2.83, "lower_mark_eV": -8.4, "upper_mark_eV": -0.5}, "Pd 4d": {"electrons_per_atom": 9.2, "centre_eV": -4.16, "lower_mark_eV": -5.7, "upper_mark_eV": -2.4}, "Ge 4s": {"electrons_per_atom": 1.4, "centre_eV": -8.97, "lower_mark_eV": -11.1, "upper_mark_eV": -3.4}, "Ge 4p": {"electrons_per_atom": 2.8, "centre_eV": -3.35, "lower_mark_eV": -7.0, "upper_mark_eV": -0.9}}, "states_at_the_fermi_level_per_eV_per_atom": 0.33, "mean_states_per_eV_per_atom_in_ranges_from_the_fermi_level": {"−1.5 to 0 eV": 0.41, "−0.3 to 0 eV": 0.3, "0 to 0.3 eV": 0.32, "0 to 1.5 eV": 0.33}, "shares_at_the_fermi_level_percent": {"Ge 4p": 38, "Tb 5d": 36, "Pd 4d": 14, "Ge 4s": 6, "the rest": 6}, "states_at_the_fermi_level_per_eV_per_atom_of_its_element": {"Tb 5d": 0.48, "Pd 4d": 0.19, "Ge 4s": 0.039, "Ge 4p": 0.25}}, "ground_state": {"method": "r²SCAN", "program": "our DFT code", "energy_above_hull_meV_per_atom": 3, "magnetic_order_without_4f_moments": "none"}, "notes_on_the_results": {"notes": ["Within 1.5 eV of the Fermi level the density of states, per eV and atom and averaged over about 0.1 eV, is highest (0.58) at −1.40 eV. Within 1.5 eV of the Fermi level it is lowest (0.27) at +0.60 eV.", "The remaining notes are on the crystal's structure and ground state.", "Learned potentials relaxed some other structures of this formula and put them higher, and DFT didn't calculate them, so one may still be lower."]}, "run_times": {"this_property": ["Our DFT code, r²SCAN single point with density of states (16 atoms, 9×9×9 k-mesh, 16×16×16 k-mesh for the density of states): 2.5 min on 16 vCPUs (AMD EPYC)."]}}